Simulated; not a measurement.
{"formula": "Rb2LaBiTe4", "space_group": "P2/m", "property": "refractive index and optical absorption", "method": {"name": "r²SCAN with spin–orbit coupling, by independent particles, with the shift that would give HSE06's gap without the coupling, and without excitons, local fields or phonons", "program": "dft", "known_error": "In our tests it missed 15 measured gaps of compounds of Tl, Pb or Bi by 0.4 eV on average, mostly too low, and eight refractive indices were 4% too high."}, "notes": ["Each transition is smeared by 0.1 eV, which limits how well an onset is placed.", "r²SCAN misplaces the f levels of La, so the transitions from or to them are unreliable.", "The remaining notes are on the crystal's structure and ground state.", "Without spin–orbit coupling, the gap in r²SCAN+rVV10 of a compound of Pb, Bi or Po can be far wider than the real one, as it is in PbTe and Bi₂Te₃.", "With spin–orbit coupling a gap in r²SCAN+rVV10 is usually too narrow, so it needn't be nearer the real one than the gap without."], "values": {"refractive_index_at_long_wavelengths": 2.89, "electronic_permittivity": 8.32, "refractive_index_at_589_nm": 3.85, "refractive_index_at_589_nm_by_polarisation": {"at 8° from c": 3.24, "nearly perpendicular to the bc plane": 4.01, "along b": 4.32}, "birefringence_at_long_wavelengths": 0.374, "birefringence_at_589_nm": 1.077, "abbe_number": null, "onset_of_direct_absorption_at_1_per_μm_eV": 1.68, "onset_above_band_gap_eV": 0.22, "onset_of_direct_absorption_at_10_per_μm_eV": 1.97, "direct_absorption_at_589_nm_per_μm": 18, "efficiency_of_an_ideal_solar_cell_0.5_μm_thick_by_direct_absorption_percent": 25.0}, "structure": {"cell": {"a": 8.052, "b": 4.64, "c": 8.858, "beta": 107.61}, "sites": [["Rb", "1a", 0, 0, 0], ["Rb", "1e", 0.5, 0.5, 0], ["La", "1f", 0, 0.5, 0.5], ["Bi", "1g", 0.5, 0, 0.5], ["Te", "2m", 0.242, 0, 0.7092], ["Te", "2n", 0.2703, 0.5, 0.2935]], "relaxed_in": "r²SCAN+rVV10", "starting_structure": "a calculated one from the Alexandria database"}, "ground_state": {"method": "r²SCAN+rVV10", "program": "dft", "energy_above_hull_meV_per_atom": 11, "magnetic_order": "none"}, "notes_on_the_results": {"notes": ["Every transition is moved up by 0.30 eV, which without the coupling would make the least direct gap 2.22 eV, as in HSE06. The coupling narrows r²SCAN's least direct gap by 0.61 eV, to 1.31 eV, which the shift makes 1.61 eV. It narrows r²SCAN's band gap by 0.64 eV, and the same change turns the 2.10 eV in HSE06 into 1.46 eV.", "Some polarisation reaches 1 per μm at 1.63 eV, and at 1.79 eV all of them do, a spread of 0.16 eV. The first polarisation lies along b and the last nearly perpendicular to the ab plane, 90° apart.", "Up to 9 eV, the mean ε₂, smoothed by 0.1 eV, has peaks of 10 at 2.5 eV and 10 at 3.7 eV.", "Light of 589 nm lies above the direct gap, so the index there is the real part of a complex one, which we haven't tested and which can change fast with the wavelength. The mean index doesn't rise from 656 nm to 486, where it is 3.78 and 3.13, so it has no Abbe number.", "Sunlight (AM1.5G) offers 30.4 mA/cm² above the band gap of 1.46 eV, of which a film 500 nm thick on a mirror, with no reflection at its front, absorbs 23.5 by direct transitions. With only the radiative loss of a perfect absorber with that gap, a film's efficiency would be 25.0%.", "Without the coupling, by the same functional and shift, absorption would reach 1 per μm at 2.33 eV, which is 0.23 eV above its band gap of 2.10 eV; the spread between polarisations would be 0.33 eV; the index at 589 nm would be 3.31; a film's efficiency would be 14.5%."]}, "run_times": {"this_property": ["r²SCAN single point, 2 runs (8 atoms): 5 s (32 k-points) and 10 s (140 k-points) on 4 vCPUs (AMD EPYC).", "r²SCAN single point with band energies (8 atoms, 32 k-points, bands at 88 k-points): 9 s on 16 vCPUs (Intel Xeon).", "r²SCAN single point with band energies (8 atoms, 32 k-points, bands at 37 k-points): 9 s on 4 vCPUs (AMD EPYC).", "HSE06 single point with band energies (8 atoms, 45 k-points, bands at 10 k-points): 26 s on 16 vCPUs (AMD EPYC).", "r²SCAN+SOC single point with band energies (8 atoms, 32 k-points, with a search for the band edges over many further k-points): 15 s on 16 vCPUs (Intel Xeon).", "r²SCAN+SOC single point with independent-particle optics (8 atoms, 48 k-points, 1,296-point k-mesh for the optics, 240 bands): 16 min on 16 vCPUs (Intel Xeon).", "r²SCAN single point with independent-particle optics (8 atoms, 48 k-points, 1,296-point k-mesh for the optics, 120 bands): 69 s on 16 vCPUs (Intel Xeon).", "r²SCAN single point with independent-particle optics (8 atoms, 54 k-points, 120 bands, k·p interpolation between the k-points): 70 s on 4 vCPUs (AMD EPYC).", "Together these used 5.0 vCPU-hours."]}}